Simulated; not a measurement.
{"formula": "Ba3Y2WO9", "space_group": "P-3m1", "property": "relaxed structure and formation energy", "method": {"name": "r²SCAN", "program": "dft", "known_error": "On oxides and halides in our tests, it missed measured formation enthalpies by 0.07 eV per atom and volumes by 1% on average. Its competing phases and elements may have used any of our builds. Put on one zero, their energies agreed within 0.13 meV per atom in nine of ten, but about one magnetic run in fifty ended in another state."}, "notes": ["The values with spin–orbit coupling rest on a further run, with no atom moved. All the others leave it out.", "The hull is built from a list of measured and predicted phases of these elements, in the same method. Most of those were relaxed by a learned potential and then loosely by DFT, which in a few left the potential's cell as it was.", "In our tests the cohesive energies of 22 transition metals missed by 0.4 eV per atom on average, and a compound carries its elements' errors in proportion.", "A label such as Ba1 counts that element's sites, in the structure's order.", "The formation energy is relative to bcc Ba, hcp Y (ferromagnetic in r²SCAN, unlike the real metal; the moments lower that metal by about 40 meV per Y atom), bcc W and O₂ molecules.", "The gap in r²SCAN is typically 20 to 30% too narrow, by our tests."], "caution": "Some of these results are doubtful; see the notes after them.", "values": {"formation_energy_eV_per_atom": -3.266, "energy_above_hull_meV_per_atom": 0, "cohesive_energy_eV_per_atom": 6.46, "band_gap_eV": 2.94, "gap_is_direct": false, "least_direct_gap_eV": 3.0, "density_g_per_cm3": 6.54, "volume_Å3_per_atom": 15.53, "magnetic_order": "none", "formation_energy_with_spin_orbit_eV_per_atom": -3.263, "band_gap_with_spin_orbit_eV": 2.87, "least_direct_gap_with_spin_orbit_eV": 2.93, "dimensions_of_bonding": 3, "is_polar": false, "nearest_neighbours_Å": {"W–O": 1.93, "Y–O": 2.15, "Ba–O": 2.9}, "neighbours": {"Ba1": "12 O (6 at 3.02 and 6 at 3.03 Å) [BaO₁₂ cuboctahedron]", "Ba2": "12 O (3 at 2.90, 6 at 3.04 and 3 at 3.13 Å) [BaO₁₂ cuboctahedron]", "Y": "6 O (3 at 2.15 and 3 at 2.32 Å) [YO₆ octahedron]", "W": "6 O at 1.93 Å [WO₆ octahedron]", "O1": "2 Y at 2.15 Å (180° apart) and 4 Ba (2 at 2.90 and 2 at 3.02 Å)", "O2": "1 W at 1.93 Å, 1 Y at 2.32 Å and 4 Ba (1 at 3.03, 2 at 3.04 and 1 at 3.13 Å)"}, "shortest_distances_of_other_pairs_Å": {"Ba–Y": 3.58, "Ba–W": 3.69}, "lowest_mixture_of_other_formulas": [{"formula": "Ba6Y2W3O18", "space_group": "R-3m", "share_of_atoms": 0.483, "formation_energy_eV_per_atom": -3.132, "structure_is_by_analogy": true}, {"formula": "BaY2O4", "space_group": "Pnma", "share_of_atoms": 0.35, "formation_energy_eV_per_atom": -3.585, "structure_is_from": "the Materials Project"}, {"formula": "Ba3WO6", "space_group": "P1", "share_of_atoms": 0.167, "formation_energy_eV_per_atom": -2.94, "structure_is_by_analogy": true}], "energy_above_that_mixture_meV_per_atom": -7}, "structure": {"cell": {"a": 6.041, "c": 7.373}, "sites": [["Ba", "1a", 0, 0, 0], ["Ba", "2d", "1/3", "2/3", 0.3137], ["Y", "2d", "1/3", "2/3", 0.8285], ["W", "1b", 0, 0, 0.5], ["O", "3e", 0.5, 0, 0], ["O", "6i", 0.1511, 0.8489, 0.6496]], "relaxed_in": "r²SCAN", "before_relaxation": {"source": "a guess, made by putting other elements into another crystal's structure, and relaxing or resizing it with learned potentials", "space_group": "P-3m1", "cell": {"a": 6.033, "c": 7.379}, "sites": [["Ba", "1a", 0, 0, 0], ["Ba", "2d", "1/3", "2/3", 0.3158], ["Y", "2d", "1/3", "2/3", 0.8289], ["W", "1b", 0, 0, 0.5], ["O", "3e", 0.5, 0, 0], ["O", "6i", 0.1514, 0.8486, 0.6492]]}}, "notes_on_the_results": {"notes": ["A learned potential took the relaxation's first steps, and DFT finished it. Its relaxation looked for no distortion of lower symmetry, except any that an order of spins or orbitals brings. A separate calculation of its harmonic phonons, in the same method, gave an imaginary mode. That may mean that the crystal would distort at 0 K. These values are for the structure as given.", "Through its 12 O, Ba1 shares faces with 6 Ba, 6 Y and 2 W, and corners with 12 Ba. Through its 12 O, Ba2 shares faces with 6 Ba, 5 Y and 3 W, and corners with 12 Ba. Through its 6 O, Y shares faces with 8 Ba, and corners with 3 Y (Y–O–Y 180°) and 3 W. Through its 6 O, W shares faces with 8 Ba, and corners with 6 Y.", "Another structure of this formula, one from the Materials Project in space group Immm, lies 13 meV per atom above the crystal.", "The relaxed crystal is itself among the listed phases, one built by analogy with a form of Ba₃Lu₂MoO₉.", "No moments survive from a start with parallel spins.", "The band gap is indirect, from A to Γ. The least direct gap lies at Γ."]}, "run_times": {"relaxation_and_ground_state": ["The learned potential PET-MAD, first guess at the structure, which DFT may not use (15 atoms): 16 s on 4 vCPUs (AMD EPYC).", "r²SCAN single point, 3 runs (15 atoms): from 7 s (36 k-points) to 10 s (144 k-points) on 4 vCPUs (AMD EPYC), summing to 25 s.", "r²SCAN relaxation (15 atoms, 36 k-points, 6 steps): 10 s on 4 vCPUs (AMD EPYC).", "r²SCAN single point with band energies, 2 runs (15 atoms, 36 k-points): 7 s (bands at 7 k-points) and 12 s (bands at 38 k-points) on 4 vCPUs (AMD EPYC).", "r²SCAN+SOC single point with band energies (15 atoms, 36 k-points, bands at 8 k-points): 8 s on 16 vCPUs (AMD EPYC).", "Together these used 6.8 vCPU-minutes."]}}